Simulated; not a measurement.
{"formula": "CrZrO4", "space_group": "P1", "property": "electric field gradients and quadrupole couplings", "method": {"name": "r²SCAN+U (U = 1 eV on Cr)", "program": "dft", "known_error": "In our tests on 74 crystals, none a known magnet or with a U, 83 quadrupole couplings lay typically 10% from the measured ones, but small ones can be far off, and in four salts with nearly degenerate d orbitals Fe's Mössbauer splittings were mostly 1.6 to 3 times too large."}, "notes": ["The gradients are for atoms at rest. Vzz is the tensor's principal value of largest size. A coupling is the size of eQVzz/h, for the isotope's tabulated quadrupole moment Q (Stone, IAEA, INDC(NDS)-0833, 2021). A site's number counts its element's sites in the structure's order.", "The gradients are those of the magnetic state, whose order, uneven filling of the orbitals or slight distortion can give a site a gradient or an asymmetry that the structure's symmetry forbids. Where it makes a site's atoms differ, the largest is given. An NQR line leaves out the hyperfine field of that order, which would split it.", "The remaining notes are on the crystal's structure and ground state.", "r²SCAN+U can choose the wrong magnetic order, or give one to a crystal that really has none."], "caution": "Some of these results are doubtful; see the notes after them.", "values": {"sites": {"Cr1": {"Vzz_1e21_V_per_m2": -7.78, "asymmetry": 0.44, "isotope": "53Cr", "quadrupole_coupling_size_MHz": 28.2, "highest_NQR_line_MHz": 14.6}, "Cr2": {"Vzz_1e21_V_per_m2": -7.73, "asymmetry": 0.41, "isotope": "53Cr", "quadrupole_coupling_size_MHz": 28.0, "highest_NQR_line_MHz": 14.4}, "Cr3": {"Vzz_1e21_V_per_m2": -7.11, "asymmetry": 0.3, "isotope": "53Cr", "quadrupole_coupling_size_MHz": 25.8, "highest_NQR_line_MHz": 13.1}, "Cr4": {"Vzz_1e21_V_per_m2": -7.03, "asymmetry": 0.32, "isotope": "53Cr", "quadrupole_coupling_size_MHz": 25.5, "highest_NQR_line_MHz": 13.0}, "Zr1": {"Vzz_1e21_V_per_m2": 4.83, "asymmetry": 0.92, "isotope": "91Zr", "quadrupole_coupling_size_MHz": 20.6, "highest_NQR_line_MHz": 5.51}, "Zr2": {"Vzz_1e21_V_per_m2": -5.97, "asymmetry": 0.19, "isotope": "91Zr", "quadrupole_coupling_size_MHz": 25.4, "highest_NQR_line_MHz": 7.57}, "Zr3": {"Vzz_1e21_V_per_m2": -5.98, "asymmetry": 0.14, "isotope": "91Zr", "quadrupole_coupling_size_MHz": 25.4, "highest_NQR_line_MHz": 7.6}, "Zr4": {"Vzz_1e21_V_per_m2": 5.12, "asymmetry": 0.67, "isotope": "91Zr", "quadrupole_coupling_size_MHz": 21.8, "highest_NQR_line_MHz": 6.09}, "O1": {"Vzz_1e21_V_per_m2": 4.39, "asymmetry": 0.64, "Vzz_axis": "towards a neighbouring Cr", "isotope": "17O", "quadrupole_coupling_size_MHz": 2.72, "highest_NQR_line_MHz": 0.762}, "O2": {"Vzz_1e21_V_per_m2": 4.18, "asymmetry": 0.56, "Vzz_axis": "towards a neighbouring Cr", "isotope": "17O", "quadrupole_coupling_size_MHz": 2.59, "highest_NQR_line_MHz": 0.735}, "O3": {"Vzz_1e21_V_per_m2": -2.69, "asymmetry": 0.84, "Vzz_axis": "at 71° to its shortest bond (to Cr)", "isotope": "17O", "quadrupole_coupling_size_MHz": 1.66, "highest_NQR_line_MHz": 0.451}, "O4": {"Vzz_1e21_V_per_m2": -2.55, "asymmetry": 0.89, "Vzz_axis": "at 69° to its shortest bond (to Cr)", "isotope": "17O", "quadrupole_coupling_size_MHz": 1.58, "highest_NQR_line_MHz": 0.426}, "O5": {"Vzz_1e21_V_per_m2": -3.48, "asymmetry": 0.44, "Vzz_axis": "at 74° to its shortest bond (to Cr)", "isotope": "17O", "quadrupole_coupling_size_MHz": 2.15, "highest_NQR_line_MHz": 0.623}, "O6": {"Vzz_1e21_V_per_m2": 4.52, "asymmetry": 0.63, "Vzz_axis": "towards a neighbouring Cr", "isotope": "17O", "quadrupole_coupling_size_MHz": 2.8, "highest_NQR_line_MHz": 0.787}, "O7": {"Vzz_1e21_V_per_m2": -4.94, "asymmetry": 0.09, "Vzz_axis": "at 87° to its shortest bond (to Cr)", "isotope": "17O", "quadrupole_coupling_size_MHz": 3.06, "highest_NQR_line_MHz": 0.916}, "O8": {"Vzz_1e21_V_per_m2": -3.09, "asymmetry": 0.61, "Vzz_axis": "at 84° to its shortest bond (to Cr)", "isotope": "17O", "quadrupole_coupling_size_MHz": 1.91, "highest_NQR_line_MHz": 0.54}, "O9": {"Vzz_1e21_V_per_m2": -3.06, "asymmetry": 0.45, "Vzz_axis": "at 84° to its shortest bond (to Cr)", "isotope": "17O", "quadrupole_coupling_size_MHz": 1.89, "highest_NQR_line_MHz": 0.548}, "O10": {"Vzz_1e21_V_per_m2": 4.24, "asymmetry": 0.59, "Vzz_axis": "towards a neighbouring Cr", "isotope": "17O", "quadrupole_coupling_size_MHz": 2.62, "highest_NQR_line_MHz": 0.742}, "O11": {"Vzz_1e21_V_per_m2": -5.34, "asymmetry": 0.04, "Vzz_axis": "at 87° to its shortest bond (to Cr)", "isotope": "17O", "quadrupole_coupling_size_MHz": 3.3, "highest_NQR_line_MHz": 0.991}, "O12": {"Vzz_1e21_V_per_m2": -3.29, "asymmetry": 0.5, "Vzz_axis": "at 72° to its shortest bond (to Cr)", "isotope": "17O", "quadrupole_coupling_size_MHz": 2.04, "highest_NQR_line_MHz": 0.585}, "O13": {"Vzz_1e21_V_per_m2": -5.43, "asymmetry": 0.12, "Vzz_axis": "at 88° to its shortest bond (to Cr)", "isotope": "17O", "quadrupole_coupling_size_MHz": 3.36, "highest_NQR_line_MHz": 1.01}, "O14": {"Vzz_1e21_V_per_m2": -5.12, "asymmetry": 0.12, "Vzz_axis": "at 88° to its shortest bond (to Cr)", "isotope": "17O", "quadrupole_coupling_size_MHz": 3.17, "highest_NQR_line_MHz": 0.949}, "O15": {"Vzz_1e21_V_per_m2": -3.03, "asymmetry": 0.69, "Vzz_axis": "at 85° to its shortest bond (to Cr)", "isotope": "17O", "quadrupole_coupling_size_MHz": 1.88, "highest_NQR_line_MHz": 0.523}, "O16": {"Vzz_1e21_V_per_m2": -3.05, "asymmetry": 0.81, "Vzz_axis": "at 84° to its shortest bond (to Cr)", "isotope": "17O", "quadrupole_coupling_size_MHz": 1.89, "highest_NQR_line_MHz": 0.515}}}, "structure": {"cell": {"a": 4.735, "b": 4.859, "c": 11.588, "alpha": 90.51, "beta": 90.6, "gamma": 90.01}, "sites": [["Cr", "1a", 0, 0, 0], ["Cr", "1a", 0.0017, 0.5059, 0.1442], ["Cr", "1a", 0.504, 0.9711, 0.5004], ["Cr", "1a", 0.5254, 0.4897, 0.6439], ["Zr", "1a", 0.0117, 0.4672, 0.409], ["Zr", "1a", 0.0251, 0.9939, 0.7351], ["Zr", "1a", 0.494, 0.497, 0.9089], ["Zr", "1a", 0.5083, 0.0104, 0.2354], ["O", "1a", 0.2276, 0.8232, 0.8823], ["O", "1a", 0.23, 0.3301, 0.2624], ["O", "1a", 0.2363, 0.2969, 0.0241], ["O", "1a", 0.2366, 0.7991, 0.1221], ["O", "1a", 0.2834, 0.7873, 0.6213], ["O", "1a", 0.2947, 0.3198, 0.7611], ["O", "1a", 0.2914, 0.2979, 0.5211], ["O", "1a", 0.2932, 0.8263, 0.386], ["O", "1a", 0.7294, 0.6435, 0.7582], ["O", "1a", 0.7318, 0.1457, 0.3833], ["O", "1a", 0.7349, 0.1656, 0.6243], ["O", "1a", 0.743, 0.6755, 0.5219], ["O", "1a", 0.7849, 0.6753, 0.0185], ["O", "1a", 0.7852, 0.1765, 0.1236], ["O", "1a", 0.7921, 0.1467, 0.8864], ["O", "1a", 0.7907, 0.649, 0.2569]], "relaxed_in": "r²SCAN+U (U = 1 eV on Cr)", "starting_structure": "a calculated one from the Materials Project"}, "ground_state": {"method": "r²SCAN+U", "program": "dft", "energy_above_hull_meV_per_atom": 78, "magnetic_order": "ferromagnetic"}, "notes_on_the_results": {"notes": ["By Löwdin's projections, O11's p orbital along the axis of Vzz holds 1.76 electrons, and the two across it 1.61 each on average; O13's p orbital along the axis of Vzz holds 1.75 electrons, and the two across it 1.61 each on average; O14's p orbital along the axis of Vzz holds 1.75 electrons, and the two across it 1.62 each on average. These counts move charge from anions to cations, so they compare only between sites with like neighbours, and to about 0.03 electron. In our tests an imbalance of under 0.2 electron followed the gradient poorly.", "Where the asymmetry is near 1, Vzz's sign and axis say little.", "The remaining notes are on the crystal's structure and ground state.", "The electrons with a U may settle in several states, and this is the lowest that a search found in this cell.", "In our tests on oxides of tetravalent or pentavalent Cr, so narrow a gap in r²SCAN with a U was typically a quarter of HSE06's. So it may be several times too narrow, though the only one that we could set against measurement was too wide."]}, "run_times": {"this_property": ["r²SCAN+U single point with electric field gradients (24 atoms, 144 k-points, spin-polarised): 1.9 min on 16 vCPUs (AMD EPYC).", "r²SCAN+U single point (24 atoms, 144 k-points, spin-polarised): 1.8 min on 16 vCPUs (AMD EPYC).", "Together these used 59 vCPU-minutes."]}}